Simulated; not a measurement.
{"case": "Sb in place of P at the interface of Au(001) on InP(001)", "method": "The results below are calculated by density functional theory, and not measured. Each follows the name of its functional. The learned potential PET-MAD relaxed 54 starting structures. From its lowest, r²SCAN in our DFT code (PAW, 500 eV, Gaussian smearing of 0.1 eV) relaxed 4 to 0.02 eV/Å on a shifted 3×3 k-mesh, and gave the listed sites' values on 5×5. The slab has a dipole correction. Its two ends are held, at the distance that PET-MAD's relaxation or else the clean cell gave, unless r²SCAN's stress across it was over 0.3 GPa and so reset that. HSE06, also in our DFT code, ran on the whole cell at r²SCAN's structures. Its value is its difference from r²SCAN on 3×3, added to r²SCAN's. Taking that on 2×2 instead moves the energies and shifts that are given by up to 0.01 eV. For 3 of HSE06's sites our DFT code warned that a state with a gap or unpaired electrons might lie lower, which wasn't pursued. Band edges are the bulk crystal's in the same functional, placed in the cell by the potential at its atoms. For the lower density, only each region's lowest site, and any undistorted rival of a distorted one, were relaxed again by r²SCAN in a wider cell, with spin where they had it and values on 3×3. The meshes leave a change of under about 0.03 eV between the densities unresolved. A site has spin only where a moment is given. Nothing has spin–orbit coupling.", "check_against_measurements": "Too few measurements were found to check this method on compounds: r²SCAN missed 5 measured shifts of the barrier, all but one by hydrogen at an unknown density, by 0.06 eV (root mean square), against 0.14 eV for guessing no change. At contacts on Si and Ge the same method failed its checks of both segregation energies and shifts. No measurement tested a segregation or partition energy at a contact on a compound, which site is lowest, the barriers themselves, or any value in HSE06 or at the lower density.", "numerical_checks": "In 24 cases at contacts, r²SCAN single points in VASP came within 0.08 eV of our DFT code's for one segregation energy each and any shift, and a finer k-mesh moved those by up to 0.04 eV. A longer search found no lower site for that energy but for a form of Se in Si that only a dense sheet can take. A slab thinner by a fifth moved four dopants' energies at one contact by up to 0.07 eV from the semiconductor's interior and 0.13 eV from the metal's.", "limits": "This is one ordered interface at 0 K, with one dopant atom in each cell. It has no steps, dislocations, vacancies, clusters or second phases, which can dominate a real sample, and nothing tests whether so much of the dopant would dissolve.", "interface": "Calculated figures here are r²SCAN's, unless another method is named. Au (fcc, space group Fm-3m, with a = 4.12 Å before straining) is laid with its (001) face on InP(001), and its [1 0 0] direction along the semiconductor's [1 1 0]. The semiconductor has r²SCAN's own lattice, and the contact is strained to fit it, by +1.3% both along that direction and across it. This orientation was picked because it fits a small cell, and needn't be the one in which a real film grows. The InP ends in a plane of 4 In. The next plane has 8 Au, and the one over it 8 Au. The bonds from the semiconductor to the contact, up to 1.2 times the sum of the covalent radii, are 16 In–Au of 2.78 to 2.93 Å. The slab has 28 Å of the semiconductor under 14 Å of the contact. The contact's far face is held on the strained crystal's sites, and is bare. Hydrogen closes 6 of the 8 bonds of the semiconductor's far face, and lone pairs fill the rest. The learned potential PET-MAD searched over where each crystal ends and how the two lie, with single atoms of Au added or removed, and r²SCAN relaxed 10 of its lowest structures. The lowest of those was taken, with chemical potentials in the middle of their range. Short anneals with that potential then found no lower arrangement of the same atoms. The search may have missed a lower structure, and kept only abrupt ones, so any mixing or further reaction of the two crystals is left out. The structure wasn't compared with a measured one.", "definitions": "The segregation energy is that of the cell with Sb on the lowest site found at the interface, less that with it on the lowest found in one side's interior, both in place of P. It is negative where the dopant prefers the interface, which reaches from about 5.7 Å under the boundary to 4.1 Å over it. The boundary is the height at which InP, below, meets Au. The energies in sites count from that lowest site at the interface. Every cell is neutral and has one dopant, so in an interior too the dopants form a sheet. Its carriers can pass to the other side, 1 to 2 nm away, so that reference isn't a bulk crystal's at a set Fermi level. The shift is the doped cell's barrier for electrons less the clean cell's, from the electrostatic potential at the deep atoms of each side, so that it includes any band bending in the first 1 to 2 nm. The barrier for holes changes by as much the other way. A barrier lies between the Fermi level and a band edge of bulk InP, and is negative where the Fermi level is in that band. It wasn't tried in place of In or Au or as an interstitial, where it may lie lower.", "dopant_density_in_1e14_per_cm2": 1.43, "segregation_energy_eV": {"from the interior of InP": {"r2SCAN": -0.18, "HSE06": -0.2}}, "electron_barrier_shift_eV": {"r2SCAN": -0.02, "HSE06": -0.03}, "lowest_site_at_the_interface": {"relaxed_in": "r2SCAN", "place": "the second atomic layer of InP", "sort": "in place of P", "height_over_the_boundary_A": -2.5, "neighbours": "4 In at 2.77 to 2.78 Å", "replaces_atom": 73}, "barriers_eV": {"r2SCAN": {"clean": {"for electrons": 0.35, "for holes": 0.68}, "doped": {"for electrons": 0.33, "for holes": 0.7}}, "HSE06": {"clean": {"for electrons": 0.46, "for holes": 0.89}, "doped": {"for electrons": 0.43, "for holes": 0.92}}}, "at_a_lower_density_in_r2SCAN": {"dopant_density_in_1e14_per_cm2": 0.72, "segregation_energy_eV": {"from the interior of InP": -0.22}, "electron_barrier_shift_eV": -0.02, "neighbours_at_the_interface": "4 In at 2.79 Å"}, "sites": [{"relaxed_in": "r2SCAN", "place": "the interior of InP", "sort": "in place of P", "height_over_the_boundary_A": -14.3, "neighbours": "4 In at 2.74 to 2.75 Å", "replaces_atom": 38, "counts_as_the_interface": false, "energy_eV": {"r2SCAN": 0.18, "HSE06": 0.2}}, {"relaxed_in": "r2SCAN", "place": "the sixth atomic layer of InP", "sort": "in place of P", "height_over_the_boundary_A": -8.4, "neighbours": "4 In at 2.74 to 2.75 Å", "replaces_atom": 42, "counts_as_the_interface": false, "energy_eV": {"r2SCAN": 0.18}}, {"relaxed_in": "r2SCAN", "place": "the fourth atomic layer of InP", "sort": "in place of P", "height_over_the_boundary_A": -5.4, "neighbours": "4 In at 2.75 Å", "replaces_atom": 71, "counts_as_the_interface": true, "energy_eV": {"r2SCAN": 0.16, "HSE06": 0.17}, "electron_barrier_shift_eV": {"r2SCAN": -0.01, "HSE06": -0.01}}, {"relaxed_in": "r2SCAN", "place": "the second atomic layer of InP", "sort": "in place of P", "height_over_the_boundary_A": -2.5, "neighbours": "4 In at 2.77 to 2.78 Å", "replaces_atom": 73, "counts_as_the_interface": true, "energy_eV": {"r2SCAN": 0.0, "HSE06": 0.0}, "electron_barrier_shift_eV": {"r2SCAN": -0.02, "HSE06": -0.03}}], "change_in_an_electrons_potential_energy": {"about": "In r²SCAN, with the dopant on that lowest site: the median over the other atoms in slices of 4 Å, against the deep atoms of InP.", "height_over_the_boundary_A": [-29, -26, -22, -18, -14, -10, -6, -2, 2, 6, 10, 14], "eV": [0.0, 0.0, 0.0, 0.0, 0.0, 0.0, -0.01, 0.01, 0.03, 0.02, 0.03, 0.02]}, "structures": {"about": "Cartesian positions in Å, both relaxed in r²SCAN. The doped one has the lowest site at the interface, and began from PET-MAD's relaxed structure. Atoms count from 1.", "cell": [[8.3535, 0.0, 0.0], [0.0, 8.3535, 0.0], [0.0, 0.0, 58.1638]], "boundary_z": 36.5, "held_atoms": [1, 2, 8, 9, 15, 16, 22, 23, 29, 30, 31, 32, 33, 34, 114, 115, 119, 120, 124, 125, 129, 130, 134, 135, 139, 140, 144, 145, 149, 150], "clean": ["P 4.171 6.384 7.728", "In 6.073 2.080 9.005", "P 6.258 4.172 10.475", "In 8.348 0.027 11.955", "P 8.349 2.090 13.452", "In 2.071 6.266 14.910", "P 2.084 0.001 16.388", "P 4.171 1.966 7.344", "In 6.446 6.257 9.005", "P 6.262 8.349 10.475", "In 8.348 4.154 11.955", "P 8.349 6.267 13.412", "In 2.096 2.089 14.910", "P 2.084 4.177 16.387", "P 8.348 6.140 7.344", "In 2.270 2.080 9.005", "P 2.085 4.172 10.475", "In 4.172 8.331 11.954", "P 4.172 2.090 13.412", "In 6.273 6.266 14.910", "P 6.261 0.001 16.388", "P 8.348 2.206 7.728", "In 1.896 6.257 9.005", "P 2.082 8.349 10.475", "In 4.172 4.204 11.955", "P 4.172 6.267 13.452", "In 6.248 2.089 14.910", "P 6.261 4.177 16.388", "H 4.171 7.615 7.033", "H 4.171 5.523 6.611", "H 4.171 3.371 7.124", "H 8.348 7.545 7.121", "H 8.348 3.435 7.030", "H 8.348 1.341 6.614", "In 4.173 4.180 17.865", "P 4.173 6.265 19.346", "In 6.260 2.088 20.821", "P 6.262 4.176 22.299", "In 8.350 -0.001 23.777", "P 8.350 2.087 25.255", "In 2.085 6.263 26.733", "P 2.086 -0.002 28.211", "In 4.174 4.174 29.689", "In 4.173 8.350 17.865", "P 4.173 2.088 19.341", "In 6.263 6.264 20.821", "P 6.262 -0.001 22.299", "In 8.350 4.175 23.777", "P 8.350 6.264 25.255", "In 2.086 2.086 26.733", "P 2.086 4.175 28.211", "In 4.174 -0.003 29.689", "In 8.349 4.174 17.865", "P 8.350 6.265 19.341", "In 2.086 2.088 20.821", "P 2.085 4.176 22.299", "In 4.173 -0.002 23.777", "P 4.174 2.087 25.255", "In 6.262 6.263 26.733", "P 6.262 -0.002 28.211", "In 8.351 4.174 29.689", "In 8.349 0.003 17.865", "P 8.350 2.088 19.346", "In 2.083 6.264 20.821", "P 2.085 -0.001 22.299", "In 4.173 4.176 23.777", "P 4.174 6.264 25.255", "In 6.262 2.086 26.733", "P 6.262 4.175 28.211", "In 8.351 -0.003 29.689", "P 8.351 6.262 31.167", "In 2.086 2.085 32.646", "P 2.086 4.173 34.131", "In 4.175 8.349 35.672", "P 4.174 6.262 31.167", "In 6.263 2.085 32.646", "P 6.263 4.174 34.131", "In 8.351 8.350 35.672", "Au 2.087 8.349 37.694", "Au -0.001 8.348 39.647", "Au 6.264 8.348 41.641", "Au -0.001 2.084 37.509", "Au 6.264 2.083 39.666", "Au 4.176 2.083 41.650", "Au 6.264 8.349 37.694", "Au 4.176 8.348 39.647", "Au 2.088 8.348 41.641", "Au 4.175 2.084 37.509", "Au 2.087 2.083 39.666", "Au -0.001 2.083 41.650", "P 8.351 2.086 31.167", "In 2.086 6.262 32.646", "P 2.086 8.350 34.131", "In 4.175 4.173 35.672", "P 4.174 2.086 31.167", "In 6.263 6.262 32.646", "P 6.263 8.350 34.131", "In 8.352 4.173 35.672", "Au 2.087 4.172 37.694", "Au -0.001 4.172 39.647", "Au 6.264 4.171 41.641", "Au -0.001 6.261 37.509", "Au 6.264 6.260 39.666", "Au 4.176 6.259 41.650", "Au 6.264 4.172 37.694", "Au 4.176 4.172 39.647", "Au 2.088 4.171 41.641", "Au 4.175 6.261 37.509", "Au 2.087 6.260 39.666", "Au -0.001 6.259 41.650", "Au 2.088 2.082 43.654", "Au 0.000 2.081 45.658", "Au 6.265 2.080 47.652", "Au 4.174 2.080 49.652", "Au 2.064 2.080 51.664", "Au 0.000 8.347 43.646", "Au 6.265 8.346 45.652", "Au 4.177 8.346 47.648", "Au 2.086 8.345 49.652", "Au 8.330 8.345 51.664", "Au 2.088 6.259 43.654", "Au 0.000 6.258 45.658", "Au 6.265 6.257 47.652", "Au 4.174 6.256 49.652", "Au 2.064 6.256 51.664", "Au 0.000 4.170 43.646", "Au 6.265 4.170 45.652", "Au 4.177 4.169 47.648", "Au 2.086 4.168 49.652", "Au 8.330 4.168 51.664", "Au 6.265 2.082 43.654", "Au 4.177 2.081 45.658", "Au 2.088 2.080 47.652", "Au 8.351 2.080 49.652", "Au 6.241 2.080 51.664", "Au 4.176 8.347 43.646", "Au 2.089 8.346 45.652", "Au 0.000 8.346 47.648", "Au 6.262 8.345 49.652", "Au 4.153 8.345 51.664", "Au 6.265 6.259 43.654", "Au 4.177 6.258 45.658", "Au 2.088 6.257 47.652", "Au 8.351 6.256 49.652", "Au 6.241 6.256 51.664", "Au 4.176 4.170 43.646", "Au 2.089 4.170 45.652", "Au 0.000 4.169 47.648", "Au 6.262 4.168 49.652", "Au 4.153 4.168 51.664"], "doped": ["P 4.171 6.384 7.595", "In 6.073 2.080 8.872", "P 6.258 4.172 10.341", "In 8.348 0.027 11.820", "P 8.349 2.091 13.315", "In 2.071 6.265 14.772", "P 2.084 0.001 16.249", "P 4.171 1.966 7.210", "In 6.446 6.257 8.872", "P 6.261 8.349 10.341", "In 8.348 4.154 11.819", "P 8.349 6.267 13.276", "In 2.096 2.089 14.772", "P 2.084 4.177 16.250", "P 8.348 6.140 7.210", "In 2.270 2.080 8.872", "P 2.085 4.172 10.340", "In 4.171 8.331 11.819", "P 4.171 2.091 13.276", "In 6.273 6.265 14.771", "P 6.260 0.001 16.247", "P 8.348 2.206 7.595", "In 1.896 6.257 8.872", "P 2.081 8.349 10.341", "In 4.171 4.204 11.819", "P 4.171 6.267 13.315", "In 6.248 2.090 14.771", "P 6.260 4.178 16.249", "H 4.171 7.615 6.900", "H 4.171 5.523 6.478", "H 4.171 3.371 6.991", "H 8.348 7.545 6.988", "H 8.348 3.435 6.896", "H 8.348 1.341 6.481", "In 4.172 4.180 17.727", "P 4.174 6.267 19.205", "In 6.259 2.086 20.681", "P 6.261 4.176 22.156", "In 8.351 -0.001 23.639", "P 8.356 2.093 25.110", "In 2.084 6.260 26.597", "P 2.085 -0.002 28.070", "In 4.174 4.175 29.567", "In 4.173 8.350 17.724", "P 4.174 2.087 19.199", "In 6.262 6.266 20.681", "P 6.261 -0.001 22.162", "In 8.354 4.175 23.626", "P 8.355 6.258 25.109", "In 2.085 2.090 26.597", "P 2.085 4.175 28.086", "In 4.200 -0.003 29.514", "In 8.348 4.174 17.727", "P 8.348 6.266 19.199", "In 2.086 2.085 20.676", "P 2.084 4.176 22.146", "In 4.171 -0.002 23.639", "P 4.167 2.093 25.109", "In 6.261 6.246 26.576", "P 6.262 -0.002 28.018", "In 8.349 4.174 29.567", "In 8.348 0.003 17.724", "P 8.348 2.087 19.205", "In 2.082 6.268 20.676", "P 2.084 -0.001 22.158", "In 4.167 4.176 23.626", "P 4.167 6.258 25.110", "In 6.261 2.103 26.576", "P 6.261 4.174 28.079", "In 8.323 -0.002 29.514", "P 8.324 6.287 31.019", "In 2.085 1.959 32.447", "Sb 2.086 4.176 34.111", "In 4.173 8.348 35.623", "P 4.199 6.287 31.019", "In 6.261 2.064 32.549", "P 6.262 4.172 34.010", "In 8.352 8.348 35.623", "Au 2.087 8.348 37.659", "Au 0.001 8.346 39.647", "Au 6.265 8.346 41.651", "Au 0.005 2.054 37.509", "Au 6.264 2.065 39.683", "Au 4.166 2.083 41.646", "Au 6.264 8.348 37.675", "Au 4.175 8.346 39.647", "Au 2.088 8.346 41.629", "Au 4.169 2.053 37.509", "Au 2.088 2.083 39.641", "Au 0.010 2.083 41.646", "P 8.325 2.062 31.019", "In 2.085 6.393 32.446", "P 2.086 8.352 34.061", "In 4.351 4.172 35.726", "P 4.199 2.062 31.018", "In 6.262 6.281 32.550", "P 6.262 8.349 34.068", "In 8.175 4.172 35.726", "Au 2.087 4.169 37.656", "Au 0.016 4.171 39.641", "Au 6.265 4.169 41.627", "Au 0.005 6.288 37.509", "Au 6.264 6.274 39.681", "Au 4.166 6.256 41.646", "Au 6.263 4.169 37.755", "Au 4.160 4.171 39.642", "Au 2.088 4.170 41.642", "Au 4.169 6.288 37.509", "Au 2.087 6.257 39.639", "Au 0.010 6.256 41.646", "Au 2.088 2.077 43.652", "Au 0.001 2.080 45.655", "Au 6.265 2.080 47.650", "Au 4.174 2.080 49.652", "Au 2.064 2.080 51.664", "Au 0.001 8.346 43.644", "Au 6.266 8.345 45.650", "Au 4.176 8.345 47.648", "Au 2.086 8.345 49.652", "Au 8.330 8.345 51.664", "Au 2.088 6.261 43.652", "Au 0.001 6.257 45.655", "Au 6.265 6.256 47.651", "Au 4.174 6.257 49.652", "Au 2.064 6.257 51.664", "Au -0.004 4.169 43.643", "Au 6.266 4.169 45.652", "Au 4.176 4.169 47.647", "Au 2.086 4.168 49.652", "Au 8.330 4.168 51.664", "Au 6.265 2.084 43.649", "Au 4.177 2.080 45.655", "Au 2.089 2.080 47.652", "Au 8.351 2.080 49.652", "Au 6.241 2.080 51.664", "Au 4.176 8.346 43.644", "Au 2.089 8.345 45.651", "Au 0.001 8.345 47.648", "Au 6.262 8.345 49.652", "Au 4.153 8.345 51.664", "Au 6.265 6.254 43.649", "Au 4.177 6.257 45.655", "Au 2.089 6.257 47.652", "Au 8.351 6.257 49.652", "Au 6.241 6.257 51.664", "Au 4.181 4.169 43.643", "Au 2.089 4.169 45.647", "Au 0.001 4.169 47.647", "Au 6.262 4.168 49.652", "Au 4.153 4.168 51.664"]}, "run_times": ["r²SCAN relaxation in our DFT code, 6 runs (150 atoms): 426 to 566 s each on 16 vCPUs (AMD EPYC).", "search of the dopant's sites with the learned potential PET-MAD (150 atoms): 115 s on 16 vCPUs (Intel Xeon).", "r²SCAN single point in our DFT code, 13 runs (150 atoms): 110 to 829 s each on 16 vCPUs (AMD EPYC).", "r²SCAN single point in our DFT code, 6 runs (150 to 300 atoms): 288 to 651 s each on 32 vCPUs (AMD EPYC).", "HSE06 single point in our DFT code, 4 runs (150 atoms): 577 to 855 s each on 60 vCPUs (Intel Xeon).", "HSE06 single point in our DFT code, 4 runs (150 atoms): 262 to 319 s each on 32 vCPUs (AMD EPYC).", "r²SCAN relaxation in our DFT code, 6 runs (300 atoms): 397 to 579 s each on 32 vCPUs (AMD EPYC).", "r²SCAN band edges of a bulk crystal in our DFT code, 2 runs (2 atoms): 6 to 7 s each on 16 vCPUs (AMD EPYC).", "HSE06 band edges of a bulk crystal in our DFT code (2 atoms): 11 s on 16 vCPUs (AMD EPYC)."]}